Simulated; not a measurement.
{"formula": "RaMnH9", "space_group": "P6_3/mmc", "property": "refractive index and optical absorption", "method": {"name": "r²SCAN by independent particles, moved to HSE06's gap, without excitons, local fields, phonons or spin–orbit coupling", "program": "dft", "known_error": "In our tests on 54 crystals with direct gaps over 1.2 eV, it missed the refractive index measured below the gap by 3% on average, while Abbe numbers were about a quarter too high, and absorption near the edge was often only half the measured."}, "notes": ["The onsets share the error of HSE06's gap. In our tests on eight compounds of Cr, Fe, Co or Ni without moments, HSE06's gap was always wider than the measured one, by 0.5 to 2.3 eV, about as much as it lay above plain r²SCAN's.", "The remaining notes are on the crystal's structure and ground state.", "Nearly all the compounds of Ra from which the hull is built are copies of like elements' compounds, so a missing competing phase is likelier than usual.", "The gap in r²SCAN is typically 20 to 30% too narrow, by our tests."], "values": {"refractive_index_at_long_wavelengths": 1.92, "electronic_permittivity": 3.69, "refractive_index_at_589_nm": 1.97, "refractive_index_at_589_nm_by_polarisation": {"across c": 1.95, "along c": 2.0}, "birefringence_at_long_wavelengths": 0.047, "birefringence_at_589_nm": 0.052, "abbe_number": 28, "onset_of_direct_absorption_at_1_per_μm_eV": 4.75, "onset_above_band_gap_eV": 0.27, "onset_of_direct_absorption_at_10_per_μm_eV": 4.98, "direct_absorption_at_589_nm_per_μm": 0, "efficiency_of_an_ideal_solar_cell_0.5_μm_thick_by_direct_absorption_percent": 0.0}, "structure": {"cell": {"a": 5.143, "c": 9.605}, "sites": [["Ra", "2a", 0, 0, 0], ["Mn", "2c", "1/3", "2/3", 0.25], ["H", "6h", 0.1644, 0.3288, 0.25], ["H", "12k", 0.4585, 0.917, 0.1394]], "relaxed_in": "r²SCAN", "starting_structure": "a guess, made by putting other elements into another crystal's structure, with its cell estimated from like compounds, by learned potentials and a fit to DFT's volumes"}, "ground_state": {"method": "r²SCAN", "program": "dft", "energy_above_hull_meV_per_atom": 0, "magnetic_order": "none"}, "notes_on_the_results": {"notes": ["Every transition is moved up by 0.88 eV, which makes the least direct gap 4.70 eV, as in HSE06. The band gap in HSE06 is 4.48 eV, and without phonons nothing is absorbed between the two.", "The transition across r²SCAN's least direct gap, at Γ, is forbidden or nearly so: its Kane energy 2|p|²/m is under 0.01 eV. The first transition at that point whose mean Kane energy is 1 eV or more lies 1.41 eV higher.", "Some polarisation reaches 1 per μm at 4.73 eV, and at 5.03 eV all of them do, a spread of 0.30 eV. By axis, it is first reached at 4.73 eV across c and 5.03 eV along c.", "Up to 12 eV, the mean ε₂, smoothed by 0.1 eV, has peaks of 1.9 at 5.2 eV, 4.9 at 6.7 eV, 5.0 at 9.3 eV and 4.9 at 10.4 eV."]}, "run_times": {"this_property": ["HSE06 single point with band energies (22 atoms, 32 k-points, bands at 4 k-points): 16 s on 16 vCPUs (Intel Xeon).", "r²SCAN single point with independent-particle optics, 2 runs (22 atoms, 108 k-points): 21 s (1 k-point for the optics, 54 empty bands) and 6.3 min (74 empty bands, k·p interpolation between the k-points) on 4 vCPUs (Intel Xeon).", "Together these used 31 vCPU-minutes."]}}